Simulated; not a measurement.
{"formula": "UTcS3", "space_group": "Pnma", "property": "electric field gradients and quadrupole couplings", "method": {"name": "r²SCAN", "program": "dft", "known_error": "In our tests on 74 crystals, none a known magnet or with a U, 83 quadrupole couplings lay typically 10% from the measured ones, but small ones can be far off, and in four salts with nearly degenerate d orbitals Fe's Mössbauer splittings were mostly 1.6 to 3 times too large."}, "notes": ["The gradients are for atoms at rest. Vzz is the tensor's principal value of largest size. A coupling is the size of eQVzz/h, for the isotope's tabulated quadrupole moment Q (Stone, IAEA, INDC(NDS)-0833, 2021). A site's number counts its element's sites in the structure's order.", "Spin–orbit coupling is left out, which can move the gradients at and beside U. In our tests it moved some heavy elements' by next to nothing, and Bi's in Bi₂Se₃ by over half.", "The gradients are those of the magnetic state, whose order, uneven filling of the orbitals or slight distortion can give a site a gradient or an asymmetry that the structure's symmetry forbids. Where it makes a site's atoms differ, the largest is given. An NQR line leaves out the hyperfine field of that order, which would split it.", "The remaining notes are on the crystal's structure and ground state.", "A partly filled 5f shell has several states in r²SCAN, and a calculation can end in one that is up to 0.1 eV per atom above the lowest, with another gap and another ranking of the magnetic orders.", "The ground state's moments on uranium are the spins alone, without the orbital moments that spin–orbit coupling brings. The real moments on uranium, and their order, may be quite different, or they may vanish.", "r²SCAN puts the filled 5f levels of uranium too high and the empty ones too low, which can close a gap, and then makes its magnetic order unreliable.", "r²SCAN can give a metal moments that are too large, or that the real one lacks, and can choose the wrong order."], "caution": "Some of these results are doubtful; see the notes after them.", "values": {"sites": {"U": {"Vzz_1e21_V_per_m2": null}, "Tc": {"Vzz_1e21_V_per_m2": -3.87, "asymmetry": 0.78, "isotope": "99Tc", "quadrupole_coupling_size_MHz": 12.1, "highest_NQR_line_MHz": 1.91}, "S1": {"Vzz_1e21_V_per_m2": 4.53, "asymmetry": 0.91, "Vzz_axis": "along b", "isotope": "33S", "quadrupole_coupling_size_MHz": 7.61, "highest_NQR_line_MHz": 4.29}, "S2": {"Vzz_1e21_V_per_m2": 6.23, "asymmetry": 0.16, "Vzz_axis": "at 22° to its shortest bond (to Tc)", "isotope": "33S", "quadrupole_coupling_size_MHz": 10.5, "highest_NQR_line_MHz": 5.25}}}, "structure": {"cell": {"a": 7.058, "b": 8.88, "c": 5.882}, "sites": [["U", "4c", 0.1088, 0.25, 0.4334], ["Tc", "4a", 0, 0, 0], ["S", "4c", 0.4503, 0.25, 0.6443], ["S", "8d", 0.1861, 0.5578, 0.6529]], "relaxed_in": "r²SCAN", "starting_structure": "a guess, made by putting other elements into another crystal's structure, and relaxing or resizing it with learned potentials"}, "ground_state": {"method": "r²SCAN", "program": "dft", "energy_above_hull_meV_per_atom": 35, "magnetic_order": "ferrimagnetic"}, "notes_on_the_results": {"notes": ["In 10²¹ V/m², Vzz comes out as −23.4 (asymmetry 0.10) at U. That isn't given as a value, since the f shell may be partly filled, and this calculation can't be relied on for which of its orbitals are filled.", "By Löwdin's projections, S1's p orbital along the axis of Vzz holds 1.43 electrons, and the two across it 1.52 each on average; S2's p orbital along the axis of Vzz holds 1.42 electrons, and the two across it 1.52 each on average. These counts move charge from anions to cations, so they compare only between sites with like neighbours, and to about 0.03 electron. In our tests an imbalance of under 0.2 electron followed the gradient poorly.", "At Tc, a coarser mesh of k-points may change the gradient by up to a quarter, or by 0.04 × 10²¹ V/m² where it is small.", "Where the asymmetry is near 1, Vzz's sign and axis say little."]}, "run_times": {"this_property": ["r²SCAN single point with electric field gradients, 2 runs (20 atoms, spin-polarised): 2.4 min (240 k-points) and 6.1 min (540 k-points) on 16 vCPUs (Intel Xeon).", "r²SCAN single point (20 atoms, 240 k-points, spin-polarised): 2.9 min on 16 vCPUs (Intel Xeon).", "Together these used 3.0 vCPU-hours."]}}